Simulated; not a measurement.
{"formula": "C16H15AgN4O3S", "space_group": "P-1", "property": "spin–orbit splittings at the band edges", "method": {"name": "r²SCAN with spin–orbit coupling", "program": "dft", "known_error": "In our tests on 11 semiconductors with no atom heavier than tellurium, r²SCAN's split-off energies were typically 5% under the measured ones (in Carrier and Wei, arXiv:cond-mat/0403409), while its gaps are usually too narrow, and its spin splittings have had only one test against measurement (Sakano et al., arXiv:1205.3005)."}, "notes": ["The bands, and so the gap, were made self-consistent with spin–orbit coupling, with no atom moved.", "The crystal has an inversion, which with time reversal keeps every level twofold, so no band's spins are split.", "Coordinates of k are in the reciprocal axes of the conventional cell.", "The remaining notes are on the crystal's structure and ground state.", "r²SCAN+rVV10 puts Cu's and Ag's filled d levels too high, so such a compound's gap is typically 0.6 to 1.1 eV too narrow, and can close."], "structure": {"cell": {"a": 6.834, "b": 9.959, "c": 12.676, "alpha": 89.19, "beta": 100.85, "gamma": 96.14}, "sites": [["Ag", "2i", 0.0749, 0.0782, 0.1959], ["C", "2i", 0.0732, 0.3935, 0.3121], ["C", "2i", 0.0794, 0.5259, 0.3426], ["C", "2i", 0.0906, 0.4015, 0.6835], ["C", "2i", 0.1105, 0.6683, 0.7441], ["C", "2i", 0.1245, 0.6501, 0.0893], ["C", "2i", 0.2343, 0.9072, 0.4362], ["C", "2i", 0.2769, 0.8175, 0.5185], ["C", "2i", 0.2703, 0.4596, 0.7402], ["C", "2i", 0.2827, 0.5962, 0.7709], ["C", "2i", 0.3637, 0.9223, 0.3619], ["C", "2i", 0.3783, 0.1109, 0.7164], ["C", "2i", 0.4447, 0.7424, 0.5285], ["C", "2i", 0.4337, 0.6915, 0.8232], ["C", "2i", 0.4275, 0.2445, 0.5436], ["C", "2i", 0.4496, 0.9391, 0.8603], ["C", "2i", 0.4676, 0.1533, 0.6292], ["O", "2i", 0.07, 0.1562, 0.8605], ["O", "2i", 0.1398, 0.2355, 0.0466], ["O", "2i", 0.1782, 0.8968, 0.0254], ["N", "2i", 0.1546, 0.7976, 0.7774], ["N", "2i", 0.3495, 0.8075, 0.8247], ["N", "2i", 0.3525, 0.0042, 0.2761], ["N", "2i", 0.4908, 0.0191, 0.7691], ["H", "2i", 0.0092, 0.573, 0.1059], ["H", "2i", 0.0736, 0.2965, 0.6592], ["H", "2i", 0.1069, 0.9655, 0.428], ["H", "2i", 0.181, 0.8035, 0.5776], ["H", "2i", 0.1937, 0.6181, 0.0244], ["H", "2i", 0.2021, 0.3367, 0.3304], ["H", "2i", 0.2173, 0.5775, 0.3871], ["H", "2i", 0.237, 0.6725, 0.1617], ["H", "2i", 0.2501, 0.1383, 0.7465], ["H", "2i", 0.3005, 0.303, 0.5352], ["H", "2i", 0.351, 0.9904, 0.9004], ["H", "2i", 0.3984, 0.4023, 0.7607], ["H", "2i", 0.4091, 0.0744, 0.0866], ["H", "2i", 0.4107, 0.3128, 0.1407], ["H", "2i", 0.4694, 0.6723, 0.5947], ["S", "2i", 0.0149, 0.8007, 0.0488]], "relaxed_in": "r²SCAN+rVV10", "starting_structure": "a measured one from the Crystallography Open Database"}, "values": {"r²SCAN_gap_without_the_coupling_eV": 2.5, "r²SCAN_gap_with_the_coupling_eV": 2.48, "valence_top_at": "zone-boundary point k = (−0.5, 0.5, 0.5)", "conduction_bottom_at": "zone-boundary point k = (0, 0.5, 0)", "valence_spin_splitting_meV": 0, "valence_spin_splitting_coefficient_α_eV_Å": 0, "conduction_spin_splitting_meV": 0, "conduction_spin_splitting_coefficient_α_eV_Å": 0}, "ground_state": {"method": "r²SCAN+rVV10", "program": "dft", "energy_above_hull_meV_per_atom": 260, "magnetic_order": "none"}, "notes_on_the_results": {"notes": ["Without the coupling, neither edge is a threefold level that lies clear of the other bands, so no split-off energy is given."]}, "run_times": {"this_property": ["r²SCAN single point, 2 runs (80 atoms): 15 s (16 k-points) and 27 s (60 k-points) on 16 vCPUs (AMD EPYC).", "r²SCAN single point with band energies, 3 runs (80 atoms, 16 k-points): from 19 s (bands at 15 k-points) to 44 s (bands at 83 k-points) on 16 vCPUs (AMD EPYC), summing to 95 s.", "r²SCAN+SOC single point with band energies (80 atoms, 16 k-points, with a search for the band edges over many further k-points): 68 s on 16 vCPUs (AMD EPYC).", "Together these used 55 vCPU-minutes."]}}